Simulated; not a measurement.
{"formula": "Lu2Ru2O7", "space_group": "Fd-3m", "property": "lattice thermal conductivity", "of": {"temperature_K": 300}, "method": {"name": "the phonons' Boltzmann equation with three-phonon, four-phonon and isotope scattering but none by spins, and wave-like tunnelling between branches, on forces from r²SCAN", "program": "The DFT code, phono3py 4.13 and FourPhonon 1.3, with our own scripts for the force constants", "known_error": "In our test of r²SCAN near 300 K on 44 crystals that are bonded in three dimensions, it lay typically 13% above single crystals' measured values and 50% above polycrystals', and one in ten was off by a factor of 2. None of those was a metal or a magnet, or held hydrogen."}, "notes": ["The crystal is taken as perfectly ordered, and any mixing of its elements on one kind of site, as in a solid solution, would usually lower the conductivity, and greatly if their masses differ widely.", "The conductivity is a mean over directions, for the perfect lattice as it is at 0 K, whether or not that survives to this temperature.", "The force constants were fitted to the forces in 18 randomly displaced supercells, without the long-range forces of Born charges, for which the crystal's gap in r²SCAN is too narrow.", "The strongest bonds set the cubic forces' share, which says little of a loosely held atom.", "The carriers' medians are weighted by the heat that each mode carries, and that of the free path needn't be the product of the other two. These medians follow whichever modes still carry the heat, so more scattering can raise them.", "Branches are counted from the lowest at each wavevector.", "The phonons' mesh has 343 wavevectors, and a listed mode's share of the heat is that of all its equivalent wavevectors together. The modes nearest Γ also stand for the longer waves that the mesh misses, so their shares, and those of the lowest frequencies, depend on the mesh.", "Tunnelling between branches is in the conductivity, and is left out of the shares of the heat and of the medians. Tunnelling isn't calculated again for any figure in grains, with one isotope or without four-phonon scattering.", "The grains' walls are taken to scatter every phonon.", "The heat capacity and the diffusivity too are the vibrations' alone.", "Wavevectors q are in the reciprocal axes of the conventional cell.", "The remaining notes are on the crystal's structure and ground state.", "r²SCAN can choose the wrong magnetic order, or give one to a crystal that really has none."], "caution": "The crystal's structure or ground state is in some doubt; see the notes after the results.", "structure": {"origin_choice": 2, "cell": {"a": 10.051}, "sites": [["Lu", "16c", 0, 0, 0], ["Ru", "16d", 0.5, 0.5, 0.5], ["O", "8a", 0.125, 0.125, 0.125], ["O", "48f", 0.4111, 0.125, 0.125]], "relaxed_in": "r²SCAN", "starting_structure": "a calculated one from the Materials Project"}, "values": {"conductivity_W_per_m_K": 3.6, "isotopically_pure_conductivity_W_per_m_K": 3.6, "conductivity_in_100_nm_grains_W_per_m_K": 2.4, "lattice_thermal_diffusivity_mm2_per_s": 1.3, "isochoric_heat_capacity_MJ_per_m3_K": 2.78, "heat_carriers": {"median_free_path_nm": 48, "median_speed_km_per_s": 3.0, "median_lifetime_ps": 15, "percent_of_heat_capacity_that_carries_half_the_heat": 0.31}, "frequency_below_which_heat_is_carried_cm-1": {"50%": 50, "90%": 206}, "percent_of_heat_by_frequency_cm-1": {"0 to 50": 48, "50 to 100": 31, "100 to 150": 3, "150 to 200": 7, "200 to 250": 3, "250 to 300": 1, "300 to 350": 0, "350 to 400": 1, "over 400": 5}, "percent_of_heat_by_branch": {"1": 25, "2": 29, "3": 17, "4": 1, "5": 1, "6": 3, "7 to 66": 24}, "modes_that_carry_the_most_heat": [{"branch": 1, "at": "q = (1/7, 1/7, 1/7)", "equivalent_wavevectors": 8, "frequency_cm-1": 27, "speed_km_per_s": 3.2, "lifetime_ps": 58, "percent_of_heat": 13.0}, {"branch": 2, "at": "q = (1/7, 1/7, 1/7)", "equivalent_wavevectors": 8, "frequency_cm-1": 27, "speed_km_per_s": 3.2, "lifetime_ps": 58, "percent_of_heat": 13.0}, {"branch": 3, "at": "q = (1/7, 1/7, 1/7)", "equivalent_wavevectors": 8, "frequency_cm-1": 50, "speed_km_per_s": 5.6, "lifetime_ps": 17, "percent_of_heat": 11.7}, {"branch": 2, "at": "q = (2/7, 2/7, 0)", "equivalent_wavevectors": 12, "frequency_cm-1": 43, "speed_km_per_s": 2.6, "lifetime_ps": 31, "percent_of_heat": 5.6}, {"branch": 2, "at": "q = (3/7, 1/7, 1/7)", "equivalent_wavevectors": 24, "frequency_cm-1": 48, "speed_km_per_s": 2.5, "lifetime_ps": 14, "percent_of_heat": 4.4}, {"branch": 3, "at": "q = (2/7, 0, 0)", "equivalent_wavevectors": 6, "frequency_cm-1": 58, "speed_km_per_s": 5.3, "lifetime_ps": 9.4, "percent_of_heat": 4.2}, {"branch": 1, "at": "q = (3/7, 1/7, 1/7)", "equivalent_wavevectors": 24, "frequency_cm-1": 48, "speed_km_per_s": 2.5, "lifetime_ps": 12, "percent_of_heat": 3.5}, {"branch": 1, "at": "q = (2/7, 2/7, 0)", "equivalent_wavevectors": 12, "frequency_cm-1": 42, "speed_km_per_s": 2.8, "lifetime_ps": 16, "percent_of_heat": 3.2}], "heat_capacity_weighted_anharmonic_linewidth_percent_of_frequency": 3.9, "cubic_forces_at_classical_thermal_displacements_percent_of_harmonic": 14, "four_phonon_percent_of_heat_carrying_phonons_scattering": 12, "tunnelling_percent_of_conductivity": 14}, "ground_state": {"method": "r²SCAN", "program": "dft", "energy_above_hull_meV_per_atom": 0, "magnetic_order": "antiferromagnetic", "kind_of_order_is_decided_in_this_method": false}, "notes_on_the_results": {"notes": ["The forces are those of the antiferromagnetic state that was calculated, at 0 K. Its spins then have less symmetry than the crystal, so the fit averages the force constants over their domains, and misses the harmonic forces by 4.5%. Heat that the spins carry is left out, and so is their scattering of phonons. That scattering would lower the lattice's part, above all where the spins are disordered. In our test at 300 K, MnF₂, MnO and MnTe, and NiO and Fe₂O₃ with a U, came out at 0.7 to 1.4 times their measured conductivities, but Cr₂O₃ at 3.4 times.", "The conductivity would be 16% higher without four-phonon scattering, and unchanged in the relaxation-time approximation.", "Our own correction for the longest sound waves, which phono3py's mesh samples poorly, gives 19% of the conductivity.", "A separate calculation of its harmonic spectrum, by frozen waves, found no imaginary mode at its own wavevectors.", "The remaining notes are on the crystal's structure and ground state.", "The magnetic order is undecided, since the states that were compared may fill their orbitals differently.", "In its magnetic order, a distortion shifts atoms by up to 0.02 Å, which is averaged out in the structure that is given.", "Without a U, the gap in r²SCAN of a compound with moments on an open d shell can be several times too narrow.", "The ground state leaves out spin–orbit coupling, which is strong on Ru, and can change or remove the moments, and with them the order and any gap."]}, "run_times": {"this_property": ["Drawing of randomly displaced supercells: 2 s on 4 vCPUs (AMD EPYC).", "r²SCAN single point, 18 runs (spin-polarised): from 26 min (176 atoms, 12 k-points) to 2.2 h (220 atoms, 12 k-points) on 32 vCPUs, summing to 24 h.", "r²SCAN single point, 4 runs (132 atoms, spin-polarised): from 22 min (18 k-points) to 77 min (16 k-points) on 16 vCPUs (AMD EPYC), summing to 3.1 h.", "phono3py and FourPhonon, phonon Boltzmann transport with three-phonon scattering and randomly sampled four-phonon processes, after a fit of force constants to given forces (22 atoms, 343 three-phonon q-points): 70 s on 16 vCPUs (Intel Xeon).", "Together these used 831 vCPU-hours."]}}